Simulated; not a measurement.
{"formula": "Ni2Al", "space_group": "Pnma", "property": "relaxed structure and formation energy", "method": {"name": "r²SCAN", "program": "dft", "known_error": "On alloys and other crystals with few anions or none in our tests, it missed measured formation enthalpies by 0.05 eV per atom and volumes by 1.5% on average. Its competing phases and elements may have used any of our builds. Put on one zero, their energies agreed within 0.13 meV per atom in nine of ten, but about one magnetic run in fifty ended in another state."}, "notes": ["A learned potential took the relaxation's first steps, and DFT finished it. No distortion of lower symmetry was looked for, except any that an order of spins or orbitals brings, so the crystal may be unstable against one.", "The hull is built from a list of measured and predicted phases of these elements, in the same method. Most of those were relaxed by a learned potential and then loosely by DFT, which in a few left the potential's cell as it was.", "In our tests the cohesive energies of 22 transition metals missed by 0.4 eV per atom on average, and a compound carries its elements' errors in proportion.", "The states at the Fermi level are averaged over about 0.1 eV.", "A label such as Ni1 counts that element's sites, in the structure's order.", "The formation energy is relative to ferromagnetic fcc Ni and fcc Al."], "structure": {"cell": {"a": 4.934, "b": 3.729, "c": 7.319}, "sites": [["Ni", "4c", 0.0729, 0.25, 0.2361], ["Ni", "4c", 0.1532, 0.25, 0.573], ["Al", "4c", 0.1666, 0.25, 0.9024]], "relaxed_in": "r²SCAN", "before_relaxation": {"source": "a calculated one from the Alexandria database", "space_group": "Pnma", "cell": {"a": 5.002, "b": 3.754, "c": 7.411}, "sites": [["Ni", "4c", 0.0749, 0.25, 0.2363], ["Ni", "4c", 0.1522, 0.25, 0.5739], ["Al", "4c", 0.1662, 0.25, 0.9028]]}}, "values": {"formation_energy_eV_per_atom": -0.499, "energy_above_hull_meV_per_atom": 16, "cohesive_energy_eV_per_atom": 4.8, "band_gap_eV": 0.0, "states_at_fermi_level_per_eV_per_atom": 0.62, "unenhanced_sommerfeld_coefficient_mJ_per_K2_per_mol_of_atoms": 1.47, "density_g_per_cm3": 7.12, "volume_Å3_per_atom": 11.22, "magnetic_order": "none", "dimensions_of_bonding": 3, "is_polar": false, "nearest_neighbours_Å": {"Ni–Al": 2.41}, "neighbours": {"Ni1": "5 Al (2 at 2.43, 1 at 2.49 and 2 at 2.57 Å) and 7 Ni at 2.48 to 2.59 Å [cuboctahedron]", "Ni2": "5 Al (4 at 2.41 and 1 at 2.54 Å) and 7 Ni at 2.50 to 2.63 Å [cuboctahedron]", "Al": "10 Ni at 2.41 to 2.57 Å and 2 Al at 2.87 Å [cuboctahedron]"}, "lowest_mixture_of_other_formulas": [{"formula": "Ni5Al3", "space_group": "Cmmm", "share_of_atoms": 0.667, "formation_energy_eV_per_atom": -0.559, "structure_is_from": "the Materials Project"}, {"formula": "Ni3Al", "space_group": "Pm-3m", "share_of_atoms": 0.333, "formation_energy_eV_per_atom": -0.424, "structure_is_from": "the Materials Project"}], "energy_above_that_mixture_meV_per_atom": 15}, "notes_on_the_results": {"notes": ["The crystal lies 16 meV per atom above another structure of this formula, one built by analogy with a form of Pt₂Al, in space group Pmma. That structure has a formation energy of −0.515 eV per atom and 11.2 Å³ per atom, and is listed with 24 atoms in its primitive cell. On its own mesh of k-points, that structure's gap is zero in r²SCAN.", "The relaxed crystal is itself among the listed phases, one built by analogy with a form of Pt₂Al.", "No lower state came from starting with parallel or opposed spins."]}, "run_times": {"relaxation_and_ground_state": ["The learned potential PET-OMat, first guess at the structure, which DFT may not use (12 atoms): 7 s on 4 vCPUs (Intel Xeon).", "r²SCAN single point, 10 runs (12 atoms): from 18 s (240 k-points, light settings) to 56 s (240 k-points, spin-polarised, light settings) on 4 vCPUs (Intel Xeon), summing to 5.5 min.", "r²SCAN single point (12 atoms, 240 k-points, spin-polarised, light settings): 4 s on 16 vCPUs (AMD EPYC).", "r²SCAN relaxation (12 atoms, 280 k-points, 5 steps): 8 s on 16 vCPUs (Intel Xeon).", "r²SCAN single point with band energies (12 atoms, 320 k-points, bands at 294 k-points): 23 s on 16 vCPUs (Intel Xeon).", "Together these used 32 vCPU-minutes."]}}